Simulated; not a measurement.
{"formula": "HgTl2Pb2", "space_group": "I4/mmm", "property": "optical response and colour of a metal", "method": {"name": "r²SCAN", "program": "dft", "known_error": "In our tests on 21 metals, its reflectance near 633 nm missed the measured one by 4 percentage points in the median, but by 19 to 28 in copper, TiN and AuAl₂, and in an earlier test by 38 in VN."}, "notes": ["The spectrum is that of independent particles, without local fields or spin–orbit coupling. The free electrons' damping isn't calculated, but taken as 0.1 eV. The transitions between bands are smeared by 0.1 eV, and their lifetimes, which would smooth peaks and dips, are left out.", "A reflectance is a flat surface's at normal incidence, and the colour is that of its mirror reflection in daylight. They and ε are means over polarisations. The film is free-standing and has that mean ε, and the sunlight is AM1.5G. The sphere is far smaller than the wavelength, and a value for a range is a mean over photon energy.", "The lowest plasmon is taken as the first energy at which ε₁ rises through zero with an ε₂ under 2, or under 5 if that zero is sharp. The strongest peak of energy loss can lie far higher. Over 8 eV ε₁ often grazes zero, so the plasmon can be many eV wide, and another zero could have counted. Its energy hasn't been tested against measurement."], "structure": {"cell": {"a": 3.586, "c": 23.221}, "sites": [["Hg", "2a", 0, 0, 0], ["Tl", "4e", 0, 0, 0.4059], ["Pb", "4e", 0, 0, 0.2013]], "relaxed_in": "r²SCAN", "starting_structure": "a calculated one from the Alexandria database"}, "values": {"unscreened_plasma_energy_of_free_electrons_eV": 6.76, "least_unscreened_plasma_energy_over_polarisations_eV": 6.53, "polarisation_of_plasmon_and_onset": "none, as they are those of the mean ε", "lowest_plasmon_eV": 10.46, "interband_onset_eV": null, "reflectance_percent": {"450 nm": 74, "550 nm": 76, "633 nm": 76, "650 nm": 76}, "permittivity_at_633_nm": {"ε1": -22, "ε2": 26}, "interband_ε2": {"0.5 eV": 46, "0.75 eV": 44, "1 eV": 45, "1.25 eV": 42, "1.5 eV": 40, "2 eV": 24, "3 eV": 9.6, "5 eV": 2.7}, "plasmonic_quality_−ε1/ε2_at_633_nm": 0.87, "colour_CIELAB": {"L*": 90, "a*": 0, "b*": 1, "C*": 1}, "sunlight_absorbed_by_an_opaque_piece_percent": 25, "daylight_through_a_10_nm_film_percent": 17, "width_of_hyperbolic_range_eV": 0.0, "absorption_of_a_small_sphere_in_water_um2_per_um3": {"400 to 700 nm": 11, "700 to 1350 nm": 3.0}, "mean_interband_ε2_from_800_to_2500_nm": 44}, "ground_state": {"method": "r²SCAN", "program": "dft", "energy_above_hull_meV_per_atom": 8, "magnetic_order": "none"}, "notes_on_the_results": {"notes": ["The free electrons' plasma energy is 6.76 eV (6.9 across c and 6.5 along c). With the transitions between bands, the lowest plasmon lies at 10.46 eV, where the mean ε₁ rises through zero and ε₂, with the free electrons' part, is 0.72.", "Up to 8 eV, the mean ε₂ of the transitions between bands has a local peak of 49 at 0.9 eV. It is already over 1 at 0.3 eV, the lowest energy that is looked at, so no onset is given. A clear window, in which it stays under 1 just above the plasmon, is looked for only where the plasmon lies under 5 eV.", "The absorption of a small sphere of it in water has no strong, clear peak between 0.5 and 5 eV, but rises to 167 μm² per μm³ by 5 eV. The sphere's plasmon needs ε₁ near −3.5 and a small ε₂."]}, "run_times": {"this_property": ["r²SCAN single point with independent-particle optics (5 atoms, 400 k-points, 100-point k-mesh for the optics, 81 bands, k·p interpolation between the k-points): 30 s on 4 vCPUs (AMD EPYC)."]}}